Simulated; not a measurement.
{"material": "Au(111) on CuAlO₂(01−12) (delafossite structure)", "family": "metal films on oxides and halides", "design": {"metal": "Au(111)", "substrate": "CuAlO2(01-12)"}, "interface": "Au(111) on CuAlO₂(01−12) (delafossite structure)", "metal_structure": "fcc", "model": "A clean film on a clean face, at 0 K. It is strained to a common cell with at least six of its atoms to a layer, and never to a smaller one or a multiple of that, even where the two lattices match, so it usually meets the face at many different sites. The work of adhesion is the work to part them, or twice the metal's surface energy if that is less. The contact angle follows from it by the Young–Dupré equation.", "method": "r²SCAN+rVV10 with PAW at 450 eV, in the DFT code. The learned potential PET-MAD searched for the face's reconstruction and the film's placing, and DFT relaxed the lowest that it found, with the ceramic's lower half held and the film's outer layers rigid. There is no dipole correction. Each material's crystal and surface energy, and an insulator's band edges, were calculated once beforehand, and aren't among this design's timed runs.", "check_against_measurements": {"summary": "The work of adhesion was compared with published wetting, mostly read at second hand (Harding 1970, Ogino 1973, Li 1992, Gladkikh 2015, and others). Nearly all is of liquid drops, whose works were divided by 0.78, the median ratio of the liquids' measured tensions to the calculated surface energies. On 46 pairs, changes were 0.73 J/m² off, against 0.84 for predicting none, but changes of substrate alone were no better than predicting none, and Fe, Co and Ni on silica came out about 1 J/m² too low. So the least change is supported only for a change of metal. A single contact angle, fitted to all pairs, does better, at 0.60. Pairs that reacted in the laboratory were left out, though some are allowed here, such as Ti on MgO. The angle was not scored, and the height and the barrier are unchecked. Three pairs that were found later, on Y₂O₃ and BaTiO₃, were missed by 0.4 to 0.6 J/m², and leave those figures nearly as they are. Only 16 of the listed crystals were compared, so the rest are unchecked, as are films of Sb, Bi and compounds.", "properties": {"work of adhesion": {"bar": "missed, with an error in a change of 0.73 J/m² where at most 0.45 was allowed, and 73% of signs right where 80% were needed", "least_change_taken_as_resolved": "0.8 J/m²"}}, "failed": {"a work of adhesion's change between two substrates": "an error in a change of 0.68 J/m², against a bar of 0.45 and 0.60 for predicting no change"}}, "work_of_adhesion_J_per_m2": 0.9, "work_to_part_J_per_m2": 0.9, "work_to_part_before_sides_relax_J_per_m2": 1.06, "work_to_part_by_PET_MAD_J_per_m2": 0.33, "given_back_as_sides_relax_J_per_m2": {"film": 0.04, "ceramic": 0.12}, "contact_angle_degrees": 105, "metal_surface_energy_J_per_m2": 1.22, "ceramic_surface_energy_mean_of_both_faces_J_per_m2": 1.3, "first_layer_above_highest_ceramic_atom_angstrom": 2.4, "first_layer_to_nearest_ceramic_atom": {"Au–O": {"least_angstrom": 2.59, "mean_angstrom": 3.02, "film_atoms": 12, "film_atoms_near_the_least": 4, "near_means_within_angstrom": 0.35}, "Au–Al": {"least_angstrom": 3.01, "mean_angstrom": 3.45, "film_atoms": 12, "film_atoms_near_the_least": 6, "near_means_within_angstrom": 0.35}, "Au–Cu": {"least_angstrom": 2.74, "mean_angstrom": 3.23, "film_atoms": 12, "film_atoms_near_the_least": 6, "near_means_within_angstrom": 0.35}}, "in_the_top_angstrom_of_a_cell_of_the_bare_face": "2 O, 1 Cu and 1 Al", "area_angstrom2": 83.3, "film_principal_strains": [0.0127, -0.0589], "angle_as_laid_between_film_shortest_in_plane_bond_and_face_shortest_repeat_degrees": 31.9, "k_mesh": [4, 2, 1], "electron_barrier_with_HSE06_edges_eV": 2.04, "ceramic_HSE06_gap_on_its_mesh_eV": 3.52, "barrier_range_over_the_middle_atoms_eV": 0.32, "barrier_definition": "The bulk's HSE06 conduction edge, lined up on the electrostatic potential at the slab's middle atoms, less the slab's r²SCAN+rVV10 Fermi level. The range is the span of those atoms' line-ups. That span is between single sites of a thin, relaxed slab, and isn't the mean's error. In 173 test designs the innermost atoms alone moved the mean by at most about 0.25 eV.", "bulk_HSE06_and_r2SCAN_edges_seconds_on_16_CPUs": 15, "crystals": ["CuAlO₂ is indexed in R-3m, with a = 2.836 Å, c = 16.919 Å, as DFT relaxed it. It started from the Materials Project's entry mp-3748, which PET-MAD relaxed first."], "structure_relaxed_by_PET_MAD": {"cell_angstrom": [[0.0, 5.872, 0.0], [-14.178, 0.0, 0.0], [0.0, 0.0, 29.017]], "elements": ["O", "O", "O", "O", "O", "Al", "Al", "Al", "Al", "Al", "Cu", "Cu", "Cu", "Cu", "Cu", "O", "O", "O", "O", "O", "O", "O", "O", "O", "O", "Al", "Al", "Al", "Al", "Al", "Cu", "Cu", "Cu", "Cu", "Cu", "O", "O", "O", "O", "O", "O", "O", "O", "O", "O", "Cu", "Cu", "Cu", "Cu", "Cu", "Al", "Al", "Al", "Al", "Al", "O", "O", "O", "O", "O", "O", "O", "O", "O", "O", "Al", "Al", "Al", "Al", "Al", "Cu", "Cu", "Cu", "Cu", "Cu", "O", "O", "O", "O", "O", "Au", "Au", "Au", "Au", "Au", "Au", "Au", "Au", "Au", "Au", "Au", "Au", "Au", "Au", "Au", "Au", "Au", "Au", "Au", "Au", "Au", "Au", "Au", "Au", "Au", "Au", "Au", "Au", "Au", "Au", "Au", "Au", "Au", "Au", "Au", "Au", "Au", "Au", "Au", "Au", "Au", "Au", "Au", "Au", "Au", "Au", "Au", "Au"], "positions_angstrom": [[-11.343, 3.139, 5.5], [-8.507, 3.139, 5.5], [-5.672, 3.139, 5.5], [-2.836, 3.139, 5.5], [-0.001, 3.139, 5.5], [-9.925, 4.103, 6.074], [-7.089, 4.103, 6.074], [-4.254, 4.103, 6.074], [-1.418, 4.103, 6.074], [-12.76, 4.103, 6.074], [-11.342, 1.36, 6.016], [-8.507, 1.36, 6.016], [-5.671, 1.36, 6.016], [-2.836, 1.36, 6.016], [-0.0, 1.36, 6.016], [-11.342, 5.404, 6.424], [-8.507, 5.404, 6.424], [-5.671, 5.404, 6.424], [-2.836, 5.404, 6.424], [-0.0, 5.404, 6.424], [-9.925, 3.844, 7.895], [-7.089, 3.844, 7.895], [-4.254, 3.844, 7.895], [-1.418, 3.844, 7.895], [-12.76, 3.844, 7.895], [-11.342, 5.018, 8.34], [-8.507, 5.018, 8.34], [-5.671, 5.018, 8.34], [-2.836, 5.018, 8.34], [-0.0, 5.018, 8.34], [-9.924, 2.053, 8.383], [-7.089, 2.053, 8.383], [-4.253, 2.053, 8.383], [-1.418, 2.053, 8.383], [-12.76, 2.053, 8.383], [-9.924, 0.271, 8.871], [-7.089, 0.271, 8.871], [-4.253, 0.271, 8.871], [-1.418, 0.271, 8.871], [-12.76, 0.271, 8.871], [-11.342, 4.55, 10.227], [-8.506, 4.551, 10.229], [-5.671, 4.553, 10.228], [-2.836, 4.551, 10.229], [-0.001, 4.55, 10.227], [-11.34, 2.769, 10.7], [-8.507, 2.77, 10.704], [-5.669, 2.771, 10.692], [-2.832, 2.769, 10.705], [0.001, 2.769, 10.7], [-9.922, 5.683, 10.744], [-7.09, 5.685, 10.745], [-4.252, 5.684, 10.746], [-1.42, 5.683, 10.745], [-12.76, 5.68, 10.741], [-11.343, 0.984, 11.186], [-8.51, 0.987, 11.196], [-5.67, 0.989, 11.181], [-2.832, 0.986, 11.198], [0.0, 0.984, 11.187], [-9.926, 5.326, 12.663], [-7.085, 5.338, 12.664], [-4.256, 5.336, 12.664], [-1.415, 5.326, 12.665], [-12.759, 5.325, 12.664], [-11.344, 0.714, 13.028], [-8.504, 0.715, 13.05], [-5.671, 0.73, 13.026], [-2.838, 0.714, 13.053], [0.002, 0.714, 13.028], [-9.929, 3.559, 13.294], [-7.066, 3.585, 13.334], [-4.274, 3.583, 13.338], [-1.406, 3.559, 13.296], [-12.757, 3.557, 13.291], [-9.933, 1.725, 13.567], [-7.087, 1.746, 13.535], [-4.256, 1.744, 13.539], [-1.409, 1.724, 13.569], [-12.76, 1.724, 13.549], [-5.661, 4.33, 15.808], [-5.665, 7.23, 16.229], [-8.028, 5.765, 16.061], [-10.39, 4.33, 15.952], [-8.013, 8.764, 16.131], [-10.374, 7.251, 16.244], [-12.747, 5.777, 16.158], [-15.105, 4.328, 15.958], [-12.748, 8.757, 16.15], [-15.128, 7.249, 16.247], [-3.295, 5.764, 16.06], [-3.311, 8.766, 16.131], [-4.051, 4.316, 18.63], [-4.035, 7.245, 18.647], [-6.4, 5.761, 18.636], [-8.764, 4.311, 18.637], [-6.396, 8.73, 18.634], [-8.748, 7.247, 18.655], [-11.12, 5.767, 18.65], [-13.501, 4.309, 18.65], [-11.125, 8.728, 18.646], [-13.489, 7.251, 18.66], [-15.858, 5.766, 18.648], [-15.866, 8.732, 18.647], [-2.462, 4.299, 21.15], [-2.462, 7.235, 21.15], [-4.825, 5.767, 21.15], [-7.188, 4.299, 21.15], [-4.825, 8.704, 21.15], [-7.188, 7.235, 21.15], [-9.551, 5.767, 21.15], [-11.914, 4.299, 21.15], [-9.551, 8.704, 21.15], [-11.914, 7.235, 21.15], [-14.277, 5.767, 21.15], [-14.277, 8.704, 21.15], [-5.613, 4.299, 23.517], [-5.613, 7.235, 23.517], [-7.976, 5.767, 23.517], [-10.339, 4.299, 23.517], [-7.976, 8.704, 23.517], [-10.339, 7.235, 23.517], [-12.702, 5.767, 23.517], [-15.065, 4.299, 23.517], [-12.702, 8.704, 23.517], [-15.065, 7.235, 23.517], [-3.25, 5.767, 23.517], [-3.25, 8.704, 23.517]]}, "structure_relaxed_by_DFT": {"cell_angstrom": [[0.0, 5.872, 0.0], [-14.178, 0.0, 0.0], [0.0, 0.0, 29.017]], "elements": ["O", "O", "O", "O", "O", "Al", "Al", "Al", "Al", "Al", "Cu", "Cu", "Cu", "Cu", "Cu", "O", "O", "O", "O", "O", "O", "O", "O", "O", "O", "Al", "Al", "Al", "Al", "Al", "Cu", "Cu", "Cu", "Cu", "Cu", "O", "O", "O", "O", "O", "O", "O", "O", "O", "O", "Cu", "Cu", "Cu", "Cu", "Cu", "Al", "Al", "Al", "Al", "Al", "O", "O", "O", "O", "O", "O", "O", "O", "O", "O", "Al", "Al", "Al", "Al", "Al", "Cu", "Cu", "Cu", "Cu", "Cu", "O", "O", "O", "O", "O", "Au", "Au", "Au", "Au", "Au", "Au", "Au", "Au", "Au", "Au", "Au", "Au", "Au", "Au", "Au", "Au", "Au", "Au", "Au", "Au", "Au", "Au", "Au", "Au", "Au", "Au", "Au", "Au", "Au", "Au", "Au", "Au", "Au", "Au", "Au", "Au", "Au", "Au", "Au", "Au", "Au", "Au", "Au", "Au", "Au", "Au", "Au", "Au"], "positions_angstrom": [[-11.343, 3.139, 5.5], [-8.507, 3.139, 5.5], [-5.672, 3.139, 5.5], [-2.836, 3.139, 5.5], [-0.001, 3.139, 5.5], [-9.925, 4.103, 6.074], [-7.089, 4.103, 6.074], [-4.254, 4.103, 6.074], [-1.418, 4.103, 6.074], [-12.76, 4.103, 6.074], [-11.342, 1.36, 6.016], [-8.507, 1.36, 6.016], [-5.671, 1.36, 6.016], [-2.836, 1.36, 6.016], [-0.0, 1.36, 6.016], [-11.342, 5.404, 6.424], [-8.507, 5.404, 6.424], [-5.671, 5.404, 6.424], [-2.836, 5.404, 6.424], [-0.0, 5.404, 6.424], [-9.925, 3.844, 7.895], [-7.089, 3.844, 7.895], [-4.254, 3.844, 7.895], [-1.418, 3.844, 7.895], [-12.76, 3.844, 7.895], [-11.342, 5.018, 8.34], [-8.507, 5.018, 8.34], [-5.671, 5.018, 8.34], [-2.836, 5.018, 8.34], [-0.0, 5.018, 8.34], [-9.924, 2.053, 8.383], [-7.089, 2.053, 8.383], [-4.253, 2.053, 8.383], [-1.418, 2.053, 8.383], [-12.76, 2.053, 8.383], [-9.924, 0.271, 8.871], [-7.089, 0.271, 8.871], [-4.253, 0.271, 8.871], [-1.418, 0.271, 8.871], [-12.76, 0.271, 8.871], [-11.342, 4.541, 10.218], [-8.508, 4.54, 10.219], [-5.672, 4.541, 10.217], [-2.835, 4.541, 10.219], [-0.001, 4.541, 10.218], [-11.342, 2.755, 10.683], [-8.511, 2.755, 10.691], [-5.672, 2.755, 10.675], [-2.833, 2.755, 10.69], [-0.002, 2.755, 10.684], [-9.922, 5.674, 10.731], [-7.091, 5.675, 10.732], [-4.253, 5.674, 10.732], [-1.421, 5.674, 10.73], [-12.761, 5.671, 10.727], [-11.344, 0.972, 11.178], [-8.514, 0.974, 11.192], [-5.671, 0.974, 11.173], [-2.83, 0.974, 11.191], [-0.001, 0.971, 11.179], [-9.93, 5.293, 12.64], [-7.089, 5.298, 12.63], [-4.255, 5.298, 12.631], [-1.416, 5.293, 12.641], [-12.762, 5.29, 12.638], [-11.347, 0.676, 13.005], [-8.505, 0.673, 13.038], [-5.672, 0.684, 13.006], [-2.841, 0.674, 13.033], [0.001, 0.675, 13.006], [-9.937, 3.52, 13.234], [-7.078, 3.535, 13.271], [-4.269, 3.536, 13.28], [-1.411, 3.518, 13.228], [-12.764, 3.513, 13.229], [-9.938, 1.694, 13.537], [-7.087, 1.706, 13.501], [-4.257, 1.706, 13.503], [-1.408, 1.693, 13.54], [-12.762, 1.693, 13.506], [-5.732, 4.366, 15.599], [-5.74, 7.25, 16.113], [-8.094, 5.796, 15.926], [-10.456, 4.353, 15.808], [-8.078, 8.803, 15.986], [-10.445, 7.275, 16.084], [-12.82, 5.8, 15.98], [-15.185, 4.351, 15.811], [-12.821, 8.791, 15.993], [-15.2, 7.277, 16.08], [-3.369, 5.795, 15.935], [-3.396, 8.8, 15.989], [-4.11, 4.328, 18.422], [-4.084, 7.256, 18.453], [-6.458, 5.759, 18.444], [-8.828, 4.322, 18.432], [-6.449, 8.75, 18.43], [-8.794, 7.259, 18.445], [-11.178, 5.777, 18.44], [-13.556, 4.32, 18.434], [-11.177, 8.739, 18.433], [-13.542, 7.262, 18.443], [-15.912, 5.771, 18.437], [-15.916, 8.745, 18.428], [-2.399, 4.304, 20.864], [-2.399, 7.24, 20.864], [-4.762, 5.772, 20.864], [-7.125, 4.304, 20.864], [-4.762, 8.709, 20.864], [-7.125, 7.24, 20.864], [-9.488, 5.772, 20.864], [-11.851, 4.304, 20.864], [-9.488, 8.709, 20.864], [-11.851, 7.24, 20.864], [-14.214, 5.772, 20.864], [-14.214, 8.709, 20.864], [-5.55, 4.304, 23.232], [-5.55, 7.24, 23.232], [-7.912, 5.772, 23.232], [-10.275, 4.304, 23.232], [-7.912, 8.709, 23.232], [-10.275, 7.24, 23.232], [-12.638, 5.772, 23.232], [-15.001, 4.304, 23.232], [-12.638, 8.709, 23.232], [-15.001, 7.24, 23.232], [-3.186, 5.772, 23.232], [-3.186, 8.709, 23.232]]}, "run_times": ["search of a film's placings with PET-MAD (128 atoms): 56 s on 16 vCPUs (AMD EPYC).", "r²SCAN+rVV10 relaxation of a slab, 5 runs (48 to 128 atoms): 47 to 439 s each on 16 vCPUs (AMD EPYC, Intel Xeon).", "r²SCAN+rVV10 levels of a slab (128 atoms): 134 s on 16 vCPUs (Intel Xeon)."]}